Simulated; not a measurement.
{"material": "amorphous Ta₅₃Al₃₁Nb₁₆ oxide", "family": "optical oxide films and glasses", "design": {"base": "Ta", "second": "Al", "second_percent": 31, "third": "Nb", "third_percent": 16, "fourth": null, "fourth_percent": 0}, "nominal_atomic_percent": {"Al": 9.72, "Nb": 5.02, "O": 68.65, "Ta": 16.61}, "method": "One cell of this glass, which learned potentials quenched from the melt and DFT then relaxed. One cell's values scatter about the glass's. Springs kept the hot anions from pairing. So fast a quench leaves more disorder than a real glass has, and the composition may really crystallise or unmix. VASP then calculated the cells in r²SCAN+rVV10 at one k-point, without spin. A cell counts as relaxed if no force is over 0.15 eV/Å. A learned potential proposes how the ions follow a strain or a field, and directions in which it slides are pinned. That can leave one cell's modulus a fifth too high. The moduli are Voigt's averages, an upper bound. Neighbours are counted within 1.32 times the cation's usual distance to its three nearest anions, and their means are over the cations. The mean bond length averages each kind of bond's median. The formation energy is from the elements' crystals and molecules, whose runs had their own cutoff and k-meshes, with no correction. The electrons' responses are plain r²SCAN's. The spectrum is of independent electrons on a finer mesh, with the empty bands raised by HSE06's shift. Tauc's line is fitted where α is 30,000 to 200,000 per cm, and no gap is given where it ends well below the cells' lowest transitions. The index is at 633 nm, from ε∞ in a finite field, with that spectrum's dispersion.", "check_against_measurements": {"summary": "Against measurements on dense films and bulk glasses of oxides and oxynitrides, this method's mean error, and its root-mean-square error in a change, were: density 1% low and 5% (45 cases); Young's modulus 18% low and 21% (29 cases); index 1% high and 3% (34 cases); dielectric constant κ 3% low and 37% (76 cases); Tauc gap 13% low and 23% (31 cases, and 1 with no value). Over amorphous materials of all sorts, they were 1% high and 2% for 50 bond lengths, and 1% high and 13% for 53 coordination numbers. No formation energy or thermal conductivity was compared.", "properties": {"density": {"bar": "met", "least_change_taken_as_resolved": "12%"}, "Young's modulus": {"bar": "missed, with an error in a change of 21% (23% among films), against a bar of 11% and 64% for predicting no change", "least_change_taken_as_resolved": "26%"}, "refractive index": {"bar": "missed, with an error in a change of 4.1% among films, against a bar of 3.5% and 19% for predicting no change", "least_change_taken_as_resolved": "7%"}, "dielectric constant κ": {"bar": "missed, with an error in a change of 37% (45% among films), against a bar of 15% and 90% for predicting no change", "least_change_taken_as_resolved": "57%"}, "Tauc gap": {"bar": "missed, with an error in a change of 23%, against a bar of 9% and 39% for predicting no change", "least_change_taken_as_resolved": "26%"}, "mean bond length": {"bar": "missed, with an error in a change of 2.7% among films, against a bar of 2% and 22% for predicting no change", "least_change_taken_as_resolved": "4%"}, "mean coordination number": {"bar": "missed, with an error in a change of 13% (15% among films), against a bar of 10% and 69% for predicting no change", "least_change_taken_as_resolved": "17%"}}}, "atoms_in_the_cell": {"Al": 10, "Nb": 5, "O": 70, "Ta": 17}, "density_g_per_cm3": 6.092, "youngs_modulus_gpa": 99.855, "mean_coordination": 5.281, "mean_bond_length_angstrom": 1.928, "formation_energy_ev_per_atom": -3.035, "static_dielectric_constant": 14.072, "refractive_index": 1.998, "tauc_gap_ev": 4.417, "bulk_modulus_gpa": 75.568, "shear_modulus_gpa": 39.013, "electronic_dielectric_constant": 3.842, "hse06_gap_between_levels_at_gamma_ev": 4.269, "failures": [], "structure_from_the_learned_potential": {"cubic_cell_side_angstrom": 11.105, "positions_angstrom": {"Al": [[5.575, 2.358, 9.97], [9.692, 11.036, 0.842], [5.014, 6.764, 4.821], [1.93, 8.055, 4.909], [2.832, 1.255, 10.022], [8.675, 4.808, 0.534], [7.608, 5.571, 6.009], [10.65, 2.474, 6.681], [2.297, 9.487, 10.368], [0.971, 9.483, 2.272]], "Nb": [[10.7, 2.457, 10.275], [5.788, 5.797, 10.998], [7.965, 0.388, 5.093], [9.775, 8.484, 7.628], [9.942, 3.999, 3.96]], "O": [[7.888, 3.257, 0.689], [1.854, 3.805, 0.661], [3.526, 7.647, 4.179], [1.151, 5.52, 9.54], [4.691, 7.324, 0.979], [9.415, 9.636, 10.944], [2.672, 9.084, 2.286], [10.806, 2.768, 4.952], [5.734, 9.692, 7.984], [0.627, 1.031, 6.878], [9.409, 0.926, 10.113], [2.888, 2.342, 3.176], [4.326, 5.082, 5.171], [10.042, 7.237, 10.61], [2.024, 10.899, 9.326], [3.784, 2.792, 10.123], [1.005, 9.021, 0.424], [10.243, 9.87, 2.219], [6.983, 1.095, 3.767], [3.912, 9.625, 10.921], [5.771, 7.018, 9.357], [5.846, 7.712, 3.487], [10.739, 6.832, 7.864], [4.365, 2.681, 5.527], [0.409, 4.11, 7.002], [6.765, 9.619, 10.667], [2.627, 0.959, 0.632], [3.064, 4.703, 7.923], [8.915, 5.398, 2.201], [1.212, 0.092, 2.853], [6.729, 5.809, 4.507], [8.163, 8.274, 8.857], [6.884, 1.341, 8.976], [8.747, 10.414, 7.652], [4.599, 0.596, 9.67], [1.38, 2.433, 9.616], [6.328, 5.514, 1.655], [4.989, 2.499, 7.991], [5.959, 4.107, 10.256], [0.574, 8.564, 3.806], [1.898, 9.445, 6.017], [1.242, 6.396, 1.155], [11.003, 1.254, 0.754], [8.624, 2.93, 3.184], [10.166, 4.101, 10.887], [5.314, 10.102, 2.033], [8.892, 1.727, 6.523], [9.047, 4.797, 5.396], [5.643, 3.124, 2.816], [9.793, 0.063, 4.56], [8.244, 0.586, 1.531], [5.225, 7.33, 6.486], [3.448, 0.218, 7.146], [0.096, 9.568, 8.158], [1.96, 8.026, 9.435], [1.684, 6.647, 6.006], [7.869, 7.111, 6.825], [7.806, 6.096, 10.728], [7.604, 7.963, 1.464], [3.79, 5.505, 10.654], [5.888, 1.463, 0.506], [3.14, 4.95, 2.924], [6.37, 4.689, 6.976], [0.248, 5.433, 3.667], [0.378, 3.234, 2.498], [10.112, 8.669, 5.873], [10.013, 2.513, 8.443], [7.846, 9.684, 4.717], [8.901, 7.599, 3.712], [6.453, 0.594, 6.376]], "Ta": [[4.649, 4.015, 6.889], [4.193, 3.53, 3.81], [8.269, 8.241, 10.823], [2.625, 4.281, 10.096], [4.384, 8.434, 2.38], [1.532, 1.619, 1.991], [1.562, 10.652, 7.355], [6.359, 7.885, 7.842], [8.608, 0.992, 8.33], [1.396, 4.9, 2.309], [7.284, 2.094, 1.999], [5.199, 0.415, 7.723], [9.744, 9.296, 4.04], [5.412, 10.636, 0.229], [0.751, 7.215, 10.644], [1.14, 5.68, 7.47], [7.526, 6.624, 2.878]]}}, "structure_relaxed_by_dft": {"cubic_cell_side_angstrom": 11.035, "positions_angstrom": {"Al": [[5.548, 2.357, 9.953], [9.549, 10.926, 0.762], [4.945, 6.73, 4.819], [1.865, 8.071, 4.828], [2.81, 1.176, 9.946], [8.588, 4.765, 0.618], [7.568, 5.509, 5.99], [10.715, 2.611, 6.631], [2.328, 9.252, 10.125], [0.879, 9.329, 2.108]], "Nb": [[10.562, 2.421, 10.183], [5.724, 5.768, 10.945], [8.036, 0.67, 4.869], [9.793, 8.587, 7.621], [9.849, 3.906, 3.929]], "O": [[7.82, 3.219, 0.903], [1.899, 3.59, 0.76], [3.464, 7.618, 4.166], [1.069, 5.282, 9.541], [4.676, 7.245, 0.972], [9.373, 9.585, 10.695], [2.556, 8.871, 2.153], [10.966, 2.88, 4.904], [5.857, 9.683, 7.848], [0.803, 1.216, 6.853], [9.233, 1.012, 9.981], [2.743, 2.302, 3.219], [4.233, 5.068, 5.163], [9.893, 7.121, 10.917], [2.148, 10.744, 9.163], [3.756, 2.708, 10.038], [0.98, 8.878, 0.221], [10.108, 9.713, 2.094], [6.605, 1.004, 3.76], [3.89, 9.47, 10.795], [5.745, 6.989, 9.321], [5.775, 7.659, 3.486], [10.8, 6.978, 8.279], [4.345, 2.678, 5.506], [0.407, 4.279, 6.998], [6.706, 9.551, 10.61], [2.626, 0.897, 0.629], [3.046, 4.758, 7.901], [8.833, 5.259, 2.332], [1.168, 11.024, 2.736], [6.645, 5.755, 4.519], [8.162, 8.175, 8.809], [6.835, 1.418, 9.006], [8.873, 10.392, 7.72], [4.6, 0.541, 9.565], [1.346, 2.329, 9.569], [6.302, 5.467, 1.666], [4.937, 2.503, 7.936], [5.943, 4.069, 10.219], [0.516, 8.479, 3.711], [1.903, 9.569, 5.76], [1.199, 6.241, 0.989], [10.88, 1.173, 0.695], [8.513, 2.564, 3.456], [10.037, 4.046, 10.857], [5.186, 10.045, 2.048], [9.054, 1.796, 6.326], [8.973, 4.686, 5.382], [5.518, 3.147, 2.77], [9.815, 0.178, 4.285], [8.099, 0.478, 1.528], [5.169, 7.294, 6.478], [3.61, 0.233, 6.994], [0.276, 9.592, 8.004], [2.055, 7.75, 9.245], [1.592, 6.792, 6.047], [7.845, 7.062, 6.753], [7.742, 6.026, 10.684], [7.518, 7.921, 1.486], [3.75, 5.405, 10.646], [5.768, 1.45, 0.551], [3.042, 4.951, 2.922], [6.351, 4.652, 6.977], [0.182, 5.403, 3.632], [0.22, 3.197, 2.398], [10.098, 8.626, 5.846], [9.924, 2.58, 8.332], [7.892, 9.84, 4.799], [8.769, 7.623, 3.732], [6.864, 0.802, 6.574]], "Ta": [[4.61, 4.03, 6.861], [4.071, 3.504, 3.793], [8.207, 8.162, 10.777], [2.571, 4.167, 10.13], [4.3, 8.359, 2.363], [1.471, 1.568, 1.945], [1.703, 10.704, 7.186], [6.37, 7.834, 7.791], [8.498, 1.111, 8.106], [1.303, 4.857, 2.266], [7.106, 1.972, 2.052], [5.319, 0.481, 7.689], [9.685, 9.288, 4.002], [5.33, 10.538, 0.226], [0.623, 7.077, 10.412], [1.249, 5.775, 7.536], [7.437, 6.58, 2.901]]}}, "run_times": ["melt and quench on the learned potential PET-MAD-S 1.6 (with VASP's single points, to correct its pressure), 4 runs (102 atoms): 6,138 to 6,694 s each on 4 vCPUs (AMD EPYC).", "r²SCAN+rVV10 relaxation in VASP, 6 runs (96 to 102 atoms): 476 to 1,102 s each on 16 vCPUs (AMD EPYC, Intel Xeon).", "r²SCAN response to a field in VASP, 4 runs (102 atoms): 1,513 to 4,747 s each on 16 vCPUs (AMD EPYC).", "r²SCAN+rVV10 force constants in VASP, 4 runs (102 atoms): 516 to 949 s each on 16 vCPUs (AMD EPYC, Intel Xeon).", "r²SCAN+rVV10 elastic constants in VASP, 6 runs (96 to 102 atoms): 711 to 1,458 s each on 16 vCPUs (AMD EPYC, Intel Xeon).", "HSE06 levels in VASP, 4 runs (102 atoms): 169 to 316 s each on 16 vCPUs (AMD EPYC, Intel Xeon).", "r²SCAN optical spectrum in VASP, 4 runs (102 atoms): 385 to 694 s each on 16 vCPUs (AMD EPYC, Intel Xeon).", "r²SCAN response to a field in VASP (again, by damped steps, as the Born charges had missed their sum rule), 2 runs (102 atoms): 2,241 to 2,402 s each on 16 vCPUs (Intel Xeon).", "melt and quench on the learned potential PET-MAD-S 1.6, 2 runs (96 to 102 atoms): 8,744 to 9,305 s each on 4 vCPUs (AMD EPYC)."]}